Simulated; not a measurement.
{"formula": "Sr3ZnTa2O9", "space_group": "P-3m1", "property": "phonon spectrum", "method": {"name": "harmonic phonons by finite displacements in r²SCAN", "program": "Our DFT code for the forces and phonopy 4.13 for the interpolation, with our own scripts for the force constants and sums", "known_error": "In our tests of r²SCAN, 11 of 136 crystals with a measured structure had an imaginary mode, and in 7 crystals whose lowest mode was at 20i to 73i cm⁻¹, VASP's lay within 9 cm⁻¹ of it."}, "notes": ["The force constants are from frozen waves at 4 distinct wavevectors, on a superlattice that is at least 11 Å across.", "The LO–TO splitting is from Born charges and ε∞ found by perturbation theory in our DFT code with r²SCAN.", "The zone's boundary is listed only where a wave doubles the cell.", "The dispersion's lines are in the reciprocal axes of the conventional cell, and run from Γ up to the wave that doubles the primitive cell. A point with * is interpolated, which is least sure for the lowest branches, and can make a real mode imaginary. At ζ = 0 the longitudinal modes have their shift for that direction.", "A negative frequency is an imaginary one.", "The values leave out spin–orbit coupling.", "The remaining notes are on the crystal's structure and ground state.", "In a wide-gap oxide of Ti, V, Nb, Ta, Mo or W, the gap in r²SCAN is typically 0 to 15% below the measured edge of absorption, by our tests.", "With spin–orbit coupling a gap in r²SCAN is usually too narrow, so it needn't be nearer the real one than the gap without."], "caution": "Some of these results are doubtful; see the notes after them.", "structure": {"cell": {"a": 5.667, "c": 6.979}, "sites": [["Sr", "1a", 0, 0, 0], ["Sr", "2d", "1/3", "2/3", 0.3399], ["Zn", "1b", 0, 0, 0.5], ["Ta", "2d", "1/3", "2/3", 0.8228], ["O", "3e", 0.5, 0, 0], ["O", "6i", 0.1699, 0.8301, 0.6738]], "relaxed_in": "r²SCAN", "starting_structure": "a calculated one from the Materials Project"}, "values": {"has_imaginary_modes": true, "most_imaginary_frequency_cm-1": -142, "most_imaginary_at": "A", "highest_frequency_cm-1": 885, "optical_frequencies_at_gamma_cm-1": [-70, -54, -38, -38, 66, 66, 82, 82, 83, 91, 91, 95, 98, 108, 108, 183, 183, 199, 203, 204, 204, 220, 232, 232, 235, 235, 264, 369, 369, 405, 405, 417, 424, 585, 585, 614, 614, 632, 681, 681, 854, 875], "frequencies_at_zone_boundary_cm-1": {"A": [-142, -142, -141, 55, 55, 68, 68, 89, 89, 89, 109, 113, 113, 119, 119, 129, 130, 133, 160, 187, 197, 197, 201, 201, 245, 251, 251, 273, 273, 321, 321, 406, 417, 417, 417, 429, 566, 566, 633, 633, 677, 677, 787, 831, 885], "M": [-125, 65, 68, 79, 80, 84, 88, 89, 91, 100, 113, 119, 122, 124, 134, 155, 156, 156, 172, 196, 201, 204, 210, 221, 241, 256, 304, 308, 313, 337, 338, 356, 360, 417, 424, 440, 558, 585, 591, 641, 674, 690, 808, 841, 854], "L": [-44, 54, 70, 72, 77, 79, 82, 88, 94, 95, 99, 108, 122, 138, 141, 142, 158, 169, 178, 188, 198, 205, 214, 229, 236, 247, 260, 290, 303, 340, 358, 359, 375, 414, 419, 433, 564, 576, 613, 616, 682, 690, 798, 839, 858]}, "dispersion_cm-1": {"(ζ, 0, 0)": {"ζ = 0": [-70, -54, -39, -38, 0, 0, 0, 66, 66, 82, 83, 91, 91, 95, 98, 100, 108, 134, 183, 199, 202, 203, 204, 217, 220, 232, 235, 235, 264, 369, 369, 404, 405, 407, 417, 424, 585, 614, 614, 632, 638, 681, 778, 854, 875], "ζ = 1/4*": [-109, 40, 52, 52, 73, 83, 87, 89, 91, 93, 99, 101, 102, 105, 113, 127, 139, 141, 173, 187, 197, 199, 215, 216, 230, 241, 244, 275, 288, 353, 358, 383, 393, 412, 424, 431, 570, 591, 617, 627, 665, 679, 792, 851, 865], "ζ = 1/2": [-125, 65, 68, 79, 80, 84, 88, 89, 91, 100, 113, 119, 122, 124, 134, 155, 156, 156, 172, 196, 201, 204, 210, 221, 241, 256, 304, 308, 313, 337, 338, 356, 360, 417, 424, 440, 558, 585, 591, 641, 674, 690, 808, 841, 854]}, "(ζ, ζ, 0)": {"ζ = 0": [-70, -54, -39, -38, 0, 0, 0, 66, 66, 82, 83, 91, 91, 95, 98, 100, 108, 134, 183, 199, 202, 203, 204, 217, 220, 232, 235, 235, 264, 369, 369, 404, 405, 407, 417, 424, 585, 614, 614, 632, 638, 681, 778, 854, 875], "ζ = 1/3*": [32, 32, 52, 67, 73, 77, 77, 86, 86, 91, 102, 102, 122, 124, 124, 165, 168, 168, 191, 194, 194, 224, 224, 228, 269, 294, 298, 298, 315, 315, 332, 341, 341, 428, 428, 435, 565, 591, 591, 641, 641, 700, 819, 846, 846], "ζ = 1/2": [-125, 65, 68, 79, 80, 84, 88, 89, 91, 100, 113, 119, 122, 124, 134, 155, 156, 156, 172, 196, 201, 204, 210, 221, 241, 256, 304, 308, 313, 337, 338, 356, 360, 417, 424, 440, 558, 585, 591, 641, 674, 690, 808, 841, 854]}, "(0, 0, ζ)": {"ζ = 0": [-70, -54, -39, -39, 0, 0, 0, 66, 66, 82, 82, 85, 91, 91, 98, 108, 108, 140, 183, 183, 203, 204, 204, 220, 232, 232, 233, 235, 235, 369, 369, 405, 405, 406, 417, 429, 585, 585, 614, 614, 681, 681, 773, 854, 875], "ζ = 1/4*": [-124, -115, -115, 35, 35, 72, 78, 78, 87, 88, 88, 99, 105, 107, 107, 112, 112, 136, 189, 189, 195, 196, 207, 207, 237, 237, 242, 251, 251, 349, 349, 406, 412, 412, 416, 429, 574, 574, 625, 625, 679, 679, 779, 843, 881], "ζ = 1/2": [-142, -142, -141, 55, 55, 68, 68, 89, 89, 89, 109, 113, 113, 119, 119, 129, 130, 133, 160, 187, 197, 197, 201, 201, 245, 251, 251, 273, 273, 321, 321, 406, 417, 417, 417, 429, 566, 566, 633, 633, 677, 677, 787, 831, 885]}}, "density_of_states": {"bin_width_cm-1": 50, "percent_of_modes": [1, 19, 13, 10, 10, 6, 6, 4, 7, 0, 0, 5, 4, 5, 0, 1, 3, 2], "percent_imaginary": 3.2}, "mean_frequency_cm-1": null, "zero_point_energy_meV_per_atom": null, "vibrational_entropy_J_per_K_mol_atoms": null, "isochoric_heat_capacity_J_per_K_mol_atoms": null}, "ground_state": {"method": "r²SCAN", "program": "our DFT code", "energy_above_hull_meV_per_atom": 0, "magnetic_order": "none"}, "notes_on_the_results": {"notes": ["There are imaginary modes at 4 of the 4 wavevectors that were calculated. The lowest calculated mode is 142i cm⁻¹ at A. It has 100% of its kinetic energy on O. O moves furthest. So the crystal would distort at 0 K, unless zero-point motion prevents it. Heat can make such a structure stable, which harmonic phonons can't show.", "The optical frequencies at Γ are without the shift of the longitudinal modes, which takes none above the highest.", "The sums over the modes don't count as values, since they need every mode to be real. With every imaginary mode, which is 3.2% of all, taken as a real one of the same size, the sums over the zone give a mean frequency of 296 cm⁻¹, a zero-point energy of 55.0 meV per atom, and at 298 K an entropy of 26.5 and a heat capacity of 20.3 J/(K·mol of atoms). The lowest gap in the spectrum runs from 440 to 558 cm⁻¹."]}, "run_times": {"this_property": ["Our DFT code, r²SCAN single point, 17 runs (15 atoms, 4×4×4 k-mesh): 11 to 21 s each on 4 vCPUs (AMD EPYC), summing to 5.2 min.", "Our DFT code, r²SCAN single point, 36 runs (30 atoms, 32 k-points): 12 to 17 s each on 16 vCPUs (AMD EPYC), summing to 9.0 min.", "Our DFT code, r²SCAN DFPT permittivity and Born charges with their ground state (15 atoms, 4×4×4 k-mesh, further k-points of its own for the field's response): 10 s on 16 vCPUs (AMD EPYC).", "phonopy, phonon spectrum and thermal properties from given force constants (15 atoms): 11 s on 4 vCPUs (Intel Xeon).", "phonopy, phonon density of states from given force constants (15 atoms): 7 s on 4 vCPUs (Intel Xeon).", "phonopy, phonon dispersion from given force constants (15 atoms): 2 s on 4 vCPUs (Intel Xeon).", "Together these used 2.8 vCPU-hours."]}}